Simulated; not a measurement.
{"formula": "Ca3AsN", "space_group": "Pm-3m", "property": "surface energy and band edges", "of": {"face": "(2 1 0)", "terminations": ["Ca2N, with CaAs at 1.06 Å beneath it as cut", "CaAs, with Ca2N at 1.06 Å beneath it as cut"]}, "method": {"name": "r²SCAN on a slab, with HSE06 for the band edges that are marked so", "program": "dft", "known_error": "We haven't tested such a face's values against measurement."}, "notes": ["The surface stress is rough: in our test on one face of a metal, it went from 0.8 to 1.9 N/m with the mesh and the thickness.", "The cut breaks 19.9 Ca–As (3.35 Å) and 6.0 Ca–N (2.37 Å) bonds per nm², for the two new faces together.", "The slab's two sides differ, so its energy and stress are their means, and any pair of numbers is in the order of the terminations.", "The slab is bare and stoichiometric. A learned potential (PET-OMat) chose its cut and starting positions, from which r²SCAN relaxed it, with its middle held. A reconstruction may have been missed.", "The remaining notes are on the crystal's structure and ground state.", "A real form can lie above another if it is made at high pressure or temperature. DFT can also misrank two forms, as r²SCAN puts rutile above anatase, and hcp Co above bcc."], "caution": "Some of these results are doubtful; see the notes after them.", "structure": {"cell": {"a": 4.738}, "sites": [["Ca", "3c", 0, 0.5, 0.5], ["As", "1a", 0, 0, 0], ["N", "1b", 0.5, 0.5, 0.5]], "relaxed_in": "r²SCAN", "starting_structure": "a calculated one from the Materials Project", "slab": {"atoms": 45, "thickness_A": 19.1, "surface_cell": {"a": 4.74, "b": 10.6, "gamma": 90.0}}}, "values": {"mean_surface_energy_J_per_m2": 1.13, "ionisation_energy_eV": null, "electron_affinity_eV": null, "mean_tensile_surface_stress_averaged_over_directions_N_per_m": 0.7, "outer_atoms_move_out_from_slab_middle_A": [{"Ca": {"least": -0.2, "greatest": 0.31}, "N": -0.04}, {"Ca": -0.47, "As": -0.41}]}, "ground_state": {"method": "r²SCAN", "program": "dft", "energy_above_hull_meV_per_atom": 6, "magnetic_order": "none"}, "notes_on_the_results": {"notes": ["Once relaxed, the slab seems to have an electric field inside, which tilts its levels from one face to the other. So its levels are unreliable, and aren't given as values.", "The slab has next to no gap, because its faces have states of their own or charge passes between them. Moments or a larger reconstruction could open a gap and lower the energy.", "Another cut of this face gives 1.07 J/m².", "The remaining notes are on the crystal's structure and ground state.", "The crystal lies 6 meV per atom above another structure of this formula, a measured one (COD 1005009) in space group Pnma.", "At its size, the gap in r²SCAN is typically 20 to 40% too narrow, by our tests, and can be under half the real one."]}, "run_times": {"this_property": ["The learned potential PET-OMat, first guess at the structure, which DFT may not use (5 atoms): 10 s on 4 vCPUs (AMD EPYC).", "The learned potential PET-OMat, screening and relaxations of candidate slabs, 3 runs (at most 128 atoms): from 40 s (1 face) to 2.0 min (7 faces) on 16 vCPUs, summing to 3.6 min.", "r²SCAN relaxation in a fixed cell, 9 runs (cell with vacuum): from 14 s (25 atoms, 12 k-points, 5 steps) to 4.8 min (90 atoms, 9 k-points, 7 steps) on 16 vCPUs (Intel Xeon), summing to 15 min.", "r²SCAN single point, 13 runs: from 3 s (5 atoms, 150 k-points) to 93 s (30 atoms, 18 k-points, cell with vacuum) on 4 vCPUs (Intel Xeon), summing to 9.1 min.", "r²SCAN single point, 10 runs (cell with vacuum): from 37 s (60 atoms, 4 k-points) to 3.6 min (45 atoms, 72 k-points) on 16 vCPUs (Intel Xeon), summing to 16 min.", "r²SCAN single point with band energies, 4 runs (cell with vacuum): from 95 s (50 atoms, 18 k-points, bands at 18 k-points) to 4.8 min (45 atoms, 72 k-points, bands at 18 k-points) on 16 vCPUs (Intel Xeon), summing to 12 min.", "r²SCAN single point with band energies, 2 runs (5 atoms, bands at 1 k-point): 5 s (54 k-points) and 7 s (128 k-points) on 4 vCPUs (Intel Xeon).", "HSE06 single point (5 atoms, 128 k-points): 7 s on 16 vCPUs (AMD EPYC).", "HSE06 single point, 4 runs (cell with vacuum): from 80 s (25 atoms, 12 k-points) to 3.2 min (30 atoms, 10 k-points) on 16 vCPUs (Intel Xeon), summing to 10 min.", "Together these used 16 vCPU-hours.", "These runs were for 5 cuts of its faces together."]}}